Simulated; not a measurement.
{"formula": "Sb2O5", "space_group": "Cmmm", "property": "phonon spectrum", "method": {"name": "harmonic phonons by finite displacements in r²SCAN", "program": "Our DFT code for the forces and phonopy 4.13 for the interpolation, with our own scripts for the force constants and sums", "known_error": "In our tests of r²SCAN, 11 of 136 crystals with a measured structure had an imaginary mode, and in 7 crystals whose lowest mode was at 20i to 73i cm⁻¹, VASP's lay within 9 cm⁻¹ of it."}, "notes": ["The force constants are from frozen waves at 6 distinct wavevectors, on a superlattice that is at least 7 Å across.", "The zone's boundary is listed only where a wave doubles the cell.", "The dispersion's lines are in the reciprocal axes of the conventional cell, and run from Γ up to the wave that doubles the primitive cell. A point with * is interpolated, which is least sure for the lowest branches, and can make a real mode imaginary. On a superlattice under 10 Å across, a low mode with * can be off by half or more, as one was in our test of HfVGe. Without the LO–TO splitting, its longitudinal modes may be too low at ζ = 0, and any interpolated point is less sure.", "A negative frequency is an imaginary one.", "Wavevectors q are in the reciprocal axes of the conventional cell. After ≡ comes the shortest equivalent one.", "The values leave out spin–orbit coupling."], "caution": "Some of these results are doubtful; see the notes after them.", "values": {"has_imaginary_modes": true, "most_imaginary_frequency_cm-1": -138, "most_imaginary_at": "q = (1/2, 1/2, 1/2)", "highest_frequency_cm-1": 1001, "optical_frequencies_at_gamma_cm-1": [-70, 109, 152, 171, 182, 185, 208, 233, 305, 319, 343, 461, 530, 591, 756, 888, 890, 913], "frequencies_at_zone_boundary_cm-1": {"q = (1/2, 1/2, 1/2)": [-138, -68, -7, 81, 145, 204, 237, 298, 310, 331, 347, 362, 403, 404, 438, 438, 625, 637, 805, 924, 963], "q = (1, 0, 1/2) ≡ (0, 1, 1/2)": [-137, 32, 112, 166, 177, 193, 211, 215, 244, 299, 317, 321, 385, 423, 444, 507, 601, 763, 792, 908, 1001], "q = (0, 0, 1/2)": [-122, -38, 98, 112, 169, 178, 183, 209, 283, 314, 325, 360, 362, 397, 448, 526, 599, 763, 776, 958, 970], "q = (1, 0, 0) ≡ (0, 1, 0)": [-53, 33, 76, 84, 151, 154, 177, 196, 197, 208, 262, 275, 305, 318, 526, 581, 592, 756, 883, 894, 994], "q = (1/2, 1/2, 0)": [69, 101, 122, 125, 171, 173, 205, 210, 227, 250, 320, 325, 325, 348, 444, 450, 728, 765, 888, 894, 915]}, "dispersion_cm-1": {"(ζ, 0, 0)": {"ζ = 0": [-70, 0, 0, 0, 109, 152, 171, 182, 185, 208, 233, 305, 319, 343, 461, 530, 591, 756, 888, 890, 913], "ζ = 1/4*": [29, 66, 77, 119, 141, 157, 183, 204, 207, 240, 271, 314, 324, 348, 449, 474, 674, 750, 888, 891, 907], "ζ = 1/2*": [77, 101, 122, 131, 157, 171, 205, 211, 227, 259, 314, 325, 325, 342, 440, 460, 728, 764, 888, 894, 915], "ζ = 3/4*": [41, 97, 99, 116, 163, 173, 197, 206, 212, 243, 277, 300, 314, 323, 477, 528, 661, 774, 885, 894, 961], "ζ = 1": [-53, 33, 76, 84, 151, 154, 177, 196, 197, 208, 262, 275, 305, 318, 526, 581, 592, 756, 883, 894, 994]}, "(0, ζ, 0)": {"ζ = 0": [-70, 0, 0, 0, 109, 152, 171, 182, 185, 208, 233, 305, 319, 343, 461, 530, 591, 756, 888, 890, 913], "ζ = 1/4*": [-68, 14, 23, 50, 107, 152, 168, 188, 191, 208, 235, 305, 319, 336, 473, 535, 591, 756, 886, 891, 926], "ζ = 1/2*": [-63, 26, 44, 101, 102, 150, 163, 192, 205, 208, 239, 305, 318, 319, 500, 549, 592, 756, 885, 892, 955], "ζ = 3/4*": [-56, 32, 63, 93, 148, 150, 157, 194, 208, 208, 248, 294, 305, 318, 520, 571, 592, 756, 884, 893, 983], "ζ = 1": [-53, 33, 76, 84, 151, 154, 177, 196, 197, 208, 262, 275, 305, 318, 526, 581, 592, 756, 883, 894, 994]}, "(0, 0, ζ)": {"ζ = 0": [-70, 0, 0, 0, 109, 152, 171, 182, 185, 208, 233, 305, 319, 343, 461, 530, 591, 756, 888, 890, 913], "ζ = 1/8*": [-62, 38, 39, 122, 156, 161, 171, 172, 182, 188, 263, 309, 333, 349, 454, 529, 593, 757, 860, 899, 933], "ζ = 1/4*": [-50, 70, 74, 78, 163, 174, 182, 197, 224, 245, 307, 319, 337, 386, 436, 528, 595, 759, 820, 928, 949], "ζ = 3/8*": [-97, -41, 91, 104, 168, 177, 183, 206, 269, 301, 325, 340, 351, 412, 429, 527, 598, 762, 788, 956, 958], "ζ = 1/2": [-122, -38, 98, 112, 169, 178, 183, 209, 283, 314, 325, 360, 362, 397, 448, 526, 599, 763, 776, 958, 970]}}, "density_of_states": {"bin_width_cm-1": 100, "percent_of_modes": [8, 21, 16, 17, 9, 3, 5, 5, 6, 8, 0], "percent_imaginary": 4.0}, "mean_frequency_cm-1": null, "zero_point_energy_meV_per_atom": null, "vibrational_entropy_J_per_K_mol_atoms": null, "isochoric_heat_capacity_J_per_K_mol_atoms": null}, "structure": {"cell": {"a": 3.906, "b": 12.808, "c": 3.787}, "sites": [["Sb", "4i", 0, 0.1479, 0], ["O", "2a", 0, 0, 0], ["O", "4i", 0, 0.3124, 0], ["O", "4j", 0, 0.1523, 0.5]], "relaxed_in": "r²SCAN", "starting_structure": "a calculated one from the Materials Project"}, "ground_state": {"method": "r²SCAN", "program": "our DFT code", "energy_above_hull_meV_per_atom": 90, "magnetic_order": "none"}, "notes_on_the_results": {"notes": ["With so small a gap the electrons are smeared by 0.15 eV, as a metal's are, which can put some of them across it.", "The band gap in r²SCAN is too small for Born charges, so the LO–TO splitting is left out near Γ, and the top of each band of modes may be too low. So may the highest frequency, and any gap between the bands may be too wide or not be real.", "There are imaginary modes at 5 of the 6 wavevectors that were calculated. The lowest calculated mode is 138i cm⁻¹ at q = (1/2, 1/2, 1/2). It has 100% of its kinetic energy on O. O moves furthest. So the crystal would distort at 0 K, unless zero-point motion prevents it. Heat can make such a structure stable, which harmonic phonons can't show.", "The sums over the modes don't count as values, since they need every mode to be real. With every imaginary mode, which is 4.0% of all, taken as a real one of the same size, the sums over the zone give a mean frequency of 382 cm⁻¹, a zero-point energy of 71.0 meV per atom, and at 298 K an entropy of 21.3 and a heat capacity of 18.5 J/(K·mol of atoms). The lowest gap in the spectrum runs from 581 to 591 cm⁻¹.", "The remaining notes are on the crystal's structure and ground state.", "The crystal's relaxation began in space group Pmmn with 14 atoms in the primitive cell, and ended within 0.03 Å of the higher symmetry of space group Cmmm.", "The crystal lies 90 meV per atom above another structure of this formula, a measured one (COD 9011205) in space group C2/c.", "In r²SCAN, a gap as narrow as this crystal's is often half the real one, or less."]}, "run_times": {"this_property": ["Our DFT code, r²SCAN single point (7 atoms, 1,024 k-points): 13 s on 4 vCPUs (AMD EPYC).", "Our DFT code, r²SCAN single point, 35 runs: from 12 s (7 atoms, 1,024 k-points) to 42 s (14 atoms, 512 k-points) on 16 vCPUs, summing to 15 min.", "phonopy, phonon spectrum and thermal properties from given force constants (7 atoms): 2 s on 4 vCPUs (AMD EPYC).", "phonopy, phonon density of states from given force constants (7 atoms): 1 s on 4 vCPUs (AMD EPYC).", "phonopy, phonon dispersion from given force constants (7 atoms): 1 s on 4 vCPUs (AMD EPYC).", "Together these used 4.0 vCPU-hours."]}}